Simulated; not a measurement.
{"title": "Diffusion of Sb through ZrSi₂, by Si vacancies", "series": ["Guests in ZrSi₂, on the Si site", "Sb in silicides, on a non-metal's site"], "method": "Plane-wave PAW DFT in our DFT code, in a neutral periodic cell of the ideal crystal, of fixed size, at 0 K, with no zero-point energy or spin–orbit coupling. The learned potential PET-MAD-S 1.6 proposed starting structures, and gives none of the values. r²SCAN relaxed them with quicker settings: a 2×2×2 k-mesh, a smearing of 0.2 eV, coarser grids, larger cores for a host's late metals, and plane waves that fade out around 390 eV. r²SCAN's energies are single points at those structures, on a 5×5×5 mesh (interpolated from a coarser one) with that cutoff at 390 eV and a search for lower electronic and magnetic states, and are extrapolated from a smearing of 0.1 eV to none. PBEsol, RPBE and optB86b-vdW gave single points on the coarse mesh, with spin only where r²SCAN has moments and with those structures stretched to each one's own lattice, and take r²SCAN's correction for the mesh.", "search": "The potential found 28 forms and tried 94 paths between them. r²SCAN then made 21 relaxations, screened the saddles that could matter by single points, and made 10 climbing-image elastic bands, from bent starts. No saddle's vibrations were calculated. The search allows one vacancy, within 5.1 Å of the guest, and at most one host atom on a wrong site, so it leaves out clusters of vacancies. This is diffusion through the perfect lattice, while in a real film grain boundaries are often much faster.", "definitions": "The migration barrier is the highest saddle of the lowest path found on which the guest can travel without end, over the defect's lowest form. The pair has to travel as a whole, so the vacancy must also get round the guest, or leave it and come back. A binding energy is positive where the two attract. The activation energies are the highest saddle over the lone guest on its site, with and without the cost of making the vacancy, and hold at low temperature while few guests are paired. But where a vacancy costs less than the binding energy, most guests on these sites are paired in equilibrium, so the one with equilibrium vacancies counts from the pair, and equals the migration barrier. Clusters aren't allowed for. A guest that prefers another sort of site has to pay that difference too. A removed host atom goes to a reservoir at either of two limits. Each is where the host meets that pure element (hexagonal close-packed Zr; diamond-cubic Si) or, if that comes first, where the other element's vacancies cost nothing. Each method has its own limits, which are named as in r²SCAN. These are outer bounds, which ignore antisites, the host's other compounds and any that the guest would form. A relaxation volume is by how much the defect would swell the crystal at a fixed shape (which the bulk modulus also assumes), and directions are on the conventional cell's three axes.", "known_errors": "Against measurements, the main method's activation energies with equilibrium vacancies, taken at a pure element's chemical potential or midway between the two and not at these records' narrower limits, were 51% off on average (2.25 eV, and at worst 101% too high, for Mo in MoSi₂) for 10 cases in TiC, ZrC, NbC, NiAl, MoSi₂, TiSi₂, CoSi₂ and TiN, and 9 were too high. That misses our mark for the values. The other functionals erred alike. The cell's size and the search's limits explain a part. The rest, which wasn't tested, is probably that real samples are off stoichiometry, and diffuse by clusters of defects or along boundaries. So diffusion in a real film may be many decades faster. The barrier wasn't checked apart from the other terms. In tests, a final mesh 1.6 times as dense moved 9 barriers by 0.01 eV on average (0.4% of their size, and 0.03 eV at most), and 21 vacancies' formation energies by 0.03 eV on average (1.4% of their size, and 0.13 eV at most). Cells of twice the size moved 14 barriers by 0.09 eV on average (3.0% of their size, and 0.39 eV at most), and 12 vacancies' formation energies by 0.07 eV on average (2.3% of their size, and 0.29 eV at most). VASP in our DFT code's place moved 7 barriers by 0.01 eV on average (0.3% of their size, and 0.02 eV at most), and 4 vacancies' formation energies by 0.01 eV on average (0.3% of their size, and 0.02 eV at most). The search can miss a lower path or form. Of 53 routes that a test searched again, twice as hard and with other potentials, 4 ended with a saddle or a resting form over 0.1 eV lower, and 2 with one that much higher, by up to 23% of the barrier. Binding energies are less sure in proportion. The denser mesh moved 7 of them by 0.03 eV on average (9% of their size, and 0.06 eV at most), and the larger cells moved 10 by 0.04 eV (10%, and 0.14 eV at most).", "host": {"name": "ZrSi₂", "structure": "ZrSi₂ type (C49)", "space_group": "Cmcm (63)", "r²SCAN lattice constants, Å": [3.688, 14.868, 3.666], "r²SCAN bulk modulus, GPa": 133, "supercell": "120 sites, at least 13.93 Å from their images", "formation energy, eV per atom": {"r²SCAN": -0.66, "PBEsol": -0.76, "RPBE": -0.63, "optB86b-vdW": -0.67}, "r²SCAN mean Bader charges, e": {"Zr": 1.44, "Si": -0.72}, "r²SCAN chemical potentials, in eV from the pure elements'": {"Zr-rich (where Si vacancies cost nothing)": {"Zr": -0.4, "Si": -0.79}, "Si-rich": {"Zr": -1.99, "Si": 0.0}}}, "values": {"migration barrier, eV": {"r²SCAN": 1.05, "PBEsol": 0.93, "RPBE": 0.89, "optB86b-vdW": 0.91}, "vacancy's formation energy, eV": {"against pure Si": {"r²SCAN": 0.79, "PBEsol": 1.18, "RPBE": 0.83, "optB86b-vdW": 1.02}, "Zr-rich (where Si vacancies cost nothing)": {"r²SCAN": 0.0, "PBEsol": 0.04, "RPBE": 0.0, "optB86b-vdW": 0.02}, "Si-rich": {"r²SCAN": 0.79, "PBEsol": 1.18, "RPBE": 0.83, "optB86b-vdW": 1.02}}, "activation energy with equilibrium vacancies, eV": {"Zr-rich (where Si vacancies cost nothing)": {"r²SCAN": 1.05, "PBEsol": 0.93, "RPBE": 0.89, "optB86b-vdW": 0.91}, "Si-rich": {"r²SCAN": 1.63, "PBEsol": 1.89, "RPBE": 1.52, "optB86b-vdW": 1.69}}, "binding energy of the lowest pair, eV": {"r²SCAN": 0.21, "PBEsol": 0.23, "RPBE": 0.2, "optB86b-vdW": 0.24}, "activation energy at a fixed concentration of vacancies, eV": {"r²SCAN": 0.84, "PBEsol": 0.7, "RPBE": 0.7, "optB86b-vdW": 0.67}, "the path's highest hop that moves the guest": {"in which": "the guest moves 2.21 Å", "its top over the lowest pair, eV": {"r²SCAN": 0.77, "PBEsol": 0.65, "RPBE": 0.59, "optB86b-vdW": 0.62}}, "directions": "That barrier is for travel within the (0 1 0) plane or any equivalent. A vacancy that goes further than 5.1 Å from the guest wasn't tried, and might open more directions at that barrier.", "migration barrier in all three dimensions (an upper bound), eV": {"r²SCAN": 2.47, "PBEsol": 2.4, "RPBE": 2.3, "optB86b-vdW": 2.42}, "agreement": "r²SCAN, PBEsol, RPBE and optB86b-vdW put the migration barrier from 0.89 to 1.05 eV, a spread of 15% of r²SCAN's value."}, "rates": {"about": "Each is log₁₀ of a rate in s⁻¹, as ν exp(−E/kT) with that functional's energy. ν is 5 THz, the frequency in a sine-shaped well of the limiting hop's r²SCAN height, length and mass. That leaves out the entropy and the number of equivalent hops, which can add two or more decades, and an error of 0.1 eV is 0.75 decades at 400 °C.", "one pair's passages over the highest saddle": {"100 °C": {"r²SCAN": -1.5, "PBEsol": 0.1, "RPBE": 0.7, "optB86b-vdW": 0.4}, "400 °C": {"r²SCAN": 4.8, "PBEsol": 5.7, "RPBE": 6.0, "optB86b-vdW": 5.9}, "800 °C": {"r²SCAN": 7.8, "PBEsol": 8.3, "RPBE": 8.5, "optB86b-vdW": 8.4}}}, "the lowest form, in r²SCAN": {"form": "The guest is on a site of Si, 0.35 Å from its centre. Empty site: Si (2.0 Å from the guest).", "guest's nearest atoms' distances, Å": {"Si": [2.58, 3.27], "Zr": [2.77, 2.78, 2.88, 2.88, 2.98, 2.98]}, "guest's Bader charge, e": -1.03, "guest's Bader volume, Å³": 26.7, "guest's moment, μB": 0.0, "relaxation volume, Å³": 4.7, "atoms around the guest (x y z from it, Å)": "Si 0.00 1.43 -2.15; Zr 1.93 -1.11 1.66; Zr -1.93 -1.11 1.66; Zr 1.90 2.14 -0.31; Zr -1.90 2.14 -0.31; Zr 1.85 -1.05 -2.09; Zr -1.85 -1.05 -2.09; Si 0.00 -0.02 3.27"}, "the highest saddle, in r²SCAN": {"on a hop in which": "an atom of Si moves 2.62 Å", "that atom's nearest atoms' distances, Å": {"Si": [2.53, 2.7, 2.84], "Zr": [2.66, 2.66, 3.19], "Sb": [3.04]}, "guest's nearest atoms' distances, Å": {"Si": [2.74, 2.74, 2.82, 3.04, 3.35, 3.43, 3.55], "Zr": [2.85, 2.86, 2.94, 2.94]}, "guest's Bader charge, e": -0.53, "guest's Bader volume, Å³": 23.8, "guest's moment, μB": 0.0, "relaxation volume, Å³": 7.4, "atoms around the guest (x y z from it, Å)": "Si 2.04 -0.02 -1.84; Si -1.83 0.00 2.04; Si 2.00 0.00 1.99; Zr -1.79 2.21 0.16; Zr 0.13 -2.28 -1.72; Zr 0.10 -2.16 1.98; Zr 1.98 2.17 0.11; Si -1.23 -0.25 -2.76; Si 0.07 2.86 -1.74; Si -1.74 -2.96 0.11"}, "path": {"about": "Energies here are r²SCAN's with the quicker settings, over form A, which is the lowest with the final ones. These hops can be repeated without end, and each round advances the guest by 1.84 Å along [1 0 0] on average.", "forms": {"A": {"energy, eV": 0.0, "form": "The guest is on a site of Si, 0.35 Å from its centre. Empty site: Si (2.0 Å from the guest)."}, "B": {"energy, eV": 0.06, "form": "The guest is on a site of Si, 0.19 Å from its centre. Empty site: Si (2.4 Å from the guest)."}, "C": {"energy, eV": 0.54, "form": "The guest is on a site of Si, 0.03 Å from its centre. Empty site: Si (3.6 Å from the guest)."}}, "hops": [{"from": "B", "to": "C", "in which": "an atom of Si moves 2.62 Å", "top, eV": 1.04}, {"from": "C", "to": "B", "in which": "an atom of Si moves 2.62 Å", "top, eV": 1.04}, {"from": "B", "to": "B", "in which": "the guest moves 2.21 Å", "top, eV": 0.77}]}, "run_times": ["r²SCAN relaxation of the perfect supercell, in our DFT code (120 atoms): 83 s on 16 vCPUs (AMD EPYC).", "r²SCAN single points at the full cutoff, on the fine mesh with a search for lower electronic states, and on the coarse mesh, in our DFT code, 10 runs (119 to 120 atoms): 25 to 34 s each on one H100.", "single points in PBEsol, RPBE, optB86b-vdW, in our DFT code, 4 runs (119 to 120 atoms): 9 to 41 s each on one H100.", "relaxations of a reference crystal or molecule in each functional, in our DFT code, 8 runs (2 to 8 atoms): 5 to 56 s each on 8 vCPUs (AMD EPYC).", "a search for forms and paths with the learned potential PET-MAD-S 1.6, which only proposes structures (119 atoms): 887 s on 8 vCPUs (Intel Xeon).", "a stretch of the search for the lowest path, which is many r²SCAN relaxations and elastic bands, in our DFT code (119 atoms): 212 s on one H100.", "a search for single sites' forms with the learned potential PET-MAD-S 1.6, which only proposes structures, 2 runs (119 to 120 atoms): 271 to 481 s each on 4 vCPUs (AMD EPYC, Intel Xeon).", "r²SCAN relaxations of one site, in our DFT code, 2 runs (119 to 120 atoms): 155 to 427 s each on 8 vCPUs (AMD EPYC, AMD EPYC 9755)."]}